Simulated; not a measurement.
{"material": "amorphous SiO₂/largely crystalline HfO₂ with an oxide layer of Mo, at 3.6×10¹⁴ cations/cm²", "family": "thinner and thicker dipole layers between amorphous silica and largely crystalline hafnia", "design": {"dopant": "Mo", "codopant": null, "share": 50, "cations": 4}, "added_cations_1e14_per_cm2": {"Mo": 3.63}, "method": "Learned potentials made this structure. NEP89 quenched the two films, and PET-MAD relaxed them, and then, with every mass set to 25 u, melted the middle of the stack at 5000 K, held it at 3200 K for 4.5 ps, cooled it to 1400 K in 9 ps and then to 100 K, and relaxed it. r²SCAN at 500 eV (PAW, Γ point, dipole correction) then relaxed it for up to 12 steps, towards 0.12 eV/Å. Atoms tagged 0 stayed where the potentials put them, and those tagged 2 moved as one body. The undoped stacks' and crystalline oxides' values were calculated beforehand in the DFT code, with the same PAW files. A threshold shift is the vacuum step of a blank, which is the same stack with a layer of HfO₂, less this stack's. The blank's layer has as many cations as this one. What HSE06 adds to the blank is taken from a blank with eight. No cell was tested for whether bonds still join the silica to the hafnia.", "check_against_measurements": "At this dose the method failed its check. With La, Al and Y, mean shifts from the blank were 0.165 V off, where predicting no shift gives 0.166, though the three came out in the measured order. From the stack with no layer, which wasn't the check's zero, they were 0.05 V off. The measured values were interpolated or scaled from other doses, and the other elements and quantities are unchecked at this one. No measured shift was compared for Mo.", "limits": "There is no silicon channel, gate metal or fixed charge, and the layer was put at the interface by hand. The potentials have no explicit long-range electrostatics. PET-MAD's energies favour large dipoles more than r²SCAN's do, so it probably exaggerates differences between layers. The slab's free faces can set its gap. The melt's height is fixed by an assumed volume for each oxide, which the added thickness mostly repeats.", "note": "This is one small glass. Its step scatters from glass to glass by 0.6 to 1.2 V, depending on the layer, so only the mean of many is a prediction. A state's shares are as the DFT code divides it among the atoms, and another division would give other shares.", "zero_of_the_shifts": "The blank only adds HfO₂ to HfO₂, which should shift nothing, yet its vacuum step lies 0.21 ± 0.05 V from that of the stack with no layer, for an unknown cause. So the zero of these shifts is unsure by about that much, and those from the blank were mostly more negative than the measured ones. This layer's mean shift is negative from the blank and positive from the stack with no layer, so the calculation doesn't show which way it moves a threshold.", "r2SCAN": {"vacuum_step_hafnia_less_silica_eV": -1.571, "slab_gap_eV": 2.144, "highest_filled_state_shares": {"Si": 0.0, "O": 0.95, "Hf": 0.04, "Mo": 0.0}, "lowest_empty_state_shares": {"Si": 0.0, "O": 0.36, "Hf": 0.04, "Mo": 0.6}, "threshold_shift_V": 0.39, "largest_force_left_eV_per_angstrom": 0.106, "dopants": {"Mo": {"effective_coordination_number": 4.48, "oxygen_bond_angstrom": 1.832, "share_of_its_oxygens_on_Si": 0.11, "share_of_its_oxygens_on_Hf": 0.74}}, "Si_O_Si_bridges": 45, "oxygens_on_one_Si": 6, "O_O_bonds": 0}, "structure_from_the_learned_potentials": {"cell_angstrom": [10.5, 10.5, 29.0], "elements": "Si O O O O O O O O O Si Si O Si O O O O O Si O O Si Si Si O O Si O O O O O Si Si Si Si O O O Si O Si O O Si O Si O O O O O O O Si Si O O Si O Si Si O O Si O O O O O Si Hf Hf O Hf Hf O O O Hf O Hf O O O O O O O O O O O Hf Hf O O O O O O O O O O O Hf O O O Hf O Hf Hf O Hf O O Hf O Hf Hf O O Hf O O Hf O O Hf Hf O Hf O O O Hf O Hf O O Hf O O O O Mo Mo O O O Mo O O Mo O O O", "tags": "0100100000001111101000011001101000111101010101101010101100100110000111101112121222122222222111221122211212211212121112121222111221112121111212211111111111111111", "positions_angstrom": [[1.001, 0.464, 6.425], [0.56, 8.984, 10.081], [0.733, 9.462, 5.799], [10.414, 1.648, 6.084], [2.736, 9.141, 12.145], [9.079, 9.995, 8.763], [3.467, 5.588, 7.638], [7.79, 6.24, 5.437], [2.524, 7.428, 5.812], [0.857, 7.606, 7.75], [3.625, 1.691, 6.889], [9.263, 5.832, 6.02], [0.1, 3.052, 11.661], [4.232, 9.616, 11.903], [8.8, 1.502, 12.807], [9.066, 5.302, 12.574], [6.948, 6.517, 11.822], [1.061, 4.887, 7.987], [0.738, 9.876, 13.674], [0.24, 6.236, 8.38], [2.949, 3.075, 7.376], [9.174, 3.035, 8.117], [0.988, 7.881, 6.148], [8.313, 5.834, 11.246], [1.581, 2.53, 12.084], [4.939, 6.402, 5.489], [7.831, 2.153, 6.059], [1.168, 0.652, 14.554], [0.678, 6.337, 9.931], [4.55, 7.909, 7.57], [4.821, 2.117, 10.202], [6.599, 3.22, 8.117], [0.977, 0.293, 8.031], [2.572, 4.368, 8.25], [9.378, 1.953, 11.362], [0.053, 10.329, 9.329], [0.133, 7.598, 10.789], [7.267, 9.055, 10.621], [10.41, 6.859, 5.428], [5.284, 8.446, 12.246], [3.802, 6.824, 6.604], [8.139, 2.376, 10.377], [9.294, 2.764, 6.493], [8.029, 4.824, 9.959], [5.089, 1.95, 6.221], [6.305, 7.833, 11.153], [3.061, 4.075, 9.733], [7.906, 3.385, 9.094], [2.255, 1.678, 10.818], [3.947, 0.714, 8.123], [4.502, 0.384, 12.922], [9.305, 6.053, 7.644], [10.242, 0.842, 10.544], [6.349, 5.993, 7.599], [1.431, 1.88, 13.55], [3.439, 2.832, 10.685], [7.565, 9.588, 9.093], [6.233, 4.165, 5.662], [0.272, 5.508, 15.953], [6.339, 5.727, 5.993], [6.504, 0.295, 8.867], [4.986, 0.686, 9.369], [1.608, 8.589, 13.156], [2.498, 0.951, 5.978], [7.126, 8.416, 8.074], [6.422, 2.822, 6.53], [9.533, 4.225, 5.768], [9.068, 7.197, 10.717], [5.536, 7.239, 9.856], [2.963, 3.467, 12.155], [4.461, 10.047, 10.381], [5.906, 7.376, 8.304], [1.718, 2.908, 19.489], [8.683, 2.624, 19.323], [1.87, 4.319, 17.941], [8.765, 7.002, 23.144], [5.43, 8.176, 19.522], [1.762, 8.256, 21.559], [2.124, 9.545, 17.94], [1.765, 0.282, 21.754], [3.514, 9.668, 22.043], [5.264, 8.256, 21.561], [6.784, 0.401, 17.497], [0.017, 5.852, 23.567], [3.514, 3.045, 23.514], [8.764, 5.53, 21.758], [0.014, 8.292, 23.516], [5.263, 3.006, 21.558], [7.01, 3.044, 23.514], [7.014, 8.295, 23.519], [3.516, 0.605, 23.568], [6.753, 1.696, 19.07], [4.64, 1.426, 17.622], [0.033, 1.066, 15.647], [3.515, 4.417, 22.043], [0.014, 9.667, 22.046], [1.539, 6.826, 17.927], [2.263, 7.877, 14.433], [0.015, 3.044, 23.512], [7.013, 0.605, 23.572], [1.765, 3.007, 21.558], [8.806, 0.88, 17.954], [0.161, 4.214, 19.923], [3.515, 5.854, 23.57], [9.1, 6.9, 17.572], [8.764, 8.256, 21.561], [5.266, 0.281, 21.754], [0.22, 0.275, 17.931], [4.857, 4.392, 17.814], [5.263, 5.531, 21.754], [10.022, 7.519, 14.741], [7.014, 9.667, 22.048], [1.987, 1.451, 17.935], [1.766, 7.002, 23.141], [5.344, 3.116, 19.441], [8.825, 3.659, 14.901], [8.737, 1.752, 14.8], [8.763, 0.28, 21.758], [7.202, 1.504, 15.93], [5.265, 1.752, 23.141], [7.047, 9.415, 19.937], [8.764, 1.753, 23.143], [5.264, 7.002, 23.144], [7.013, 5.856, 23.568], [3.531, 1.438, 19.919], [9.188, 5.54, 14.553], [10.351, 6.901, 19.746], [0.015, 0.605, 23.568], [1.766, 1.754, 23.141], [9.077, 3.876, 17.921], [0.022, 9.471, 19.609], [1.557, 8.134, 19.458], [7.013, 4.418, 22.043], [0.061, 1.683, 19.502], [0.015, 4.418, 22.042], [3.844, 6.798, 19.034], [6.998, 4.039, 19.939], [0.692, 7.58, 12.291], [8.564, 7.948, 19.316], [1.767, 5.532, 21.751], [10.345, 5.412, 18.174], [3.51, 8.296, 23.513], [8.764, 3.006, 21.559], [1.146, 7.349, 15.972], [2.607, 0.345, 15.286], [5.427, 10.233, 15.63], [4.69, 2.366, 14.925], [3.452, 9.334, 19.963], [8.64, 8.301, 15.912], [3.404, 5.425, 17.878], [3.489, 4.085, 19.933], [7.736, 6.845, 15.252], [5.05, 9.617, 18.11], [4.353, 0.741, 14.731], [8.29, 9.68, 14.945], [6.903, 6.906, 19.367], [3.51, 0.312, 18.518], [10.432, 8.976, 16.689], [3.313, 6.114, 16.31], [7.757, 8.995, 17.456]]}, "structure_after_r2SCAN": {"cell_angstrom": [10.5, 10.5, 29.0], "elements": "Si O O O O O O O O O Si Si O Si O O O O O Si O O Si Si Si O O Si O O O O O Si Si Si Si O O O Si O Si O O Si O Si O O O O O O O Si Si O O Si O Si Si O O Si O O O O O Si Hf Hf O Hf Hf O O O Hf O Hf O O O O O O O O O O O Hf Hf O O O O O O O O O O O Hf O O O Hf O Hf Hf O Hf O O Hf O Hf Hf O O Hf O O Hf O O Hf Hf O Hf O O O Hf O Hf O O Hf O O O O Mo Mo O O O Mo O O Mo O O O", "tags": "0100100000001111101000011001101000111101010101101010101100100110000111101112121222122222222111221122211212211212121112121222111221112121111212211111111111111111", "positions_angstrom": [[1.001, 0.464, 6.425], [0.544, 8.962, 10.092], [0.733, 9.462, 5.799], [10.414, 1.648, 6.084], [2.794, 9.042, 12.134], [9.079, 9.995, 8.763], [3.467, 5.588, 7.638], [7.79, 6.24, 5.437], [2.524, 7.428, 5.812], [0.857, 7.606, 7.75], [3.625, 1.691, 6.889], [9.263, 5.832, 6.02], [0.083, 2.983, 11.705], [4.265, 9.596, 11.903], [8.789, 1.288, 12.728], [9.011, 5.094, 12.461], [6.959, 6.496, 11.814], [1.061, 4.887, 7.987], [0.744, 9.679, 13.609], [0.24, 6.236, 8.38], [2.949, 3.075, 7.376], [9.174, 3.035, 8.117], [0.988, 7.881, 6.148], [8.291, 5.79, 11.203], [1.568, 2.437, 12.072], [4.939, 6.402, 5.489], [7.831, 2.153, 6.059], [1.182, 0.46, 14.472], [0.678, 6.309, 9.918], [4.55, 7.909, 7.57], [4.811, 2.11, 10.209], [6.599, 3.22, 8.117], [0.977, 0.293, 8.031], [2.572, 4.368, 8.25], [9.37, 1.894, 11.346], [0.059, 10.304, 9.315], [0.138, 7.561, 10.776], [7.301, 9.042, 10.618], [10.41, 6.859, 5.428], [5.346, 8.462, 12.262], [3.802, 6.824, 6.604], [8.141, 2.389, 10.386], [9.294, 2.764, 6.493], [7.991, 4.837, 9.895], [5.089, 1.95, 6.221], [6.336, 7.827, 11.155], [3.046, 4.065, 9.741], [7.906, 3.385, 9.094], [2.239, 1.641, 10.768], [3.947, 0.714, 8.123], [4.46, 0.377, 12.922], [9.305, 6.053, 7.644], [10.264, 0.841, 10.502], [6.349, 5.993, 7.599], [1.413, 1.71, 13.5], [3.414, 2.808, 10.677], [7.565, 9.588, 9.093], [6.233, 4.165, 5.662], [0.22, 5.057, 15.701], [6.339, 5.727, 5.993], [6.504, 0.295, 8.867], [4.984, 0.684, 9.369], [1.671, 8.434, 13.108], [2.498, 0.951, 5.978], [7.126, 8.416, 8.074], [6.422, 2.822, 6.53], [9.533, 4.225, 5.768], [9.077, 7.156, 10.741], [5.552, 7.242, 9.861], [2.931, 3.388, 12.164], [4.479, 10.037, 10.382], [5.906, 7.376, 8.304], [1.557, 2.403, 19.221], [8.521, 2.131, 19.034], [1.719, 3.8, 17.665], [8.609, 6.431, 22.867], [5.297, 7.616, 19.247], [1.605, 7.685, 21.283], [2.013, 9.037, 17.674], [1.608, -0.29, 21.478], [3.358, 9.097, 21.767], [5.108, 7.685, 21.285], [6.671, -0.084, 17.184], [-0.139, 5.281, 23.291], [3.358, 2.474, 23.238], [8.608, 4.958, 21.481], [-0.142, 7.721, 23.24], [5.106, 2.435, 21.282], [6.854, 2.473, 23.237], [6.857, 7.724, 23.242], [3.359, 0.034, 23.291], [6.61, 1.147, 18.799], [4.48, 0.911, 17.294], [0.026, 0.773, 15.573], [3.358, 3.846, 21.766], [-0.142, 9.096, 21.769], [1.446, 6.318, 17.693], [2.27, 7.669, 14.38], [-0.141, 2.473, 23.236], [6.857, 0.034, 23.296], [1.608, 2.436, 21.282], [8.686, 0.451, 17.621], [0.005, 3.693, 19.645], [3.359, 5.283, 23.294], [8.986, 6.394, 17.251], [8.607, 7.685, 21.285], [5.11, -0.29, 21.477], [0.09, -0.18, 17.688], [4.698, 3.812, 17.507], [5.107, 4.96, 21.478], [9.973, 7.125, 14.551], [6.858, 9.096, 21.771], [1.864, 0.947, 17.748], [1.61, 6.43, 22.865], [5.184, 2.543, 19.148], [8.695, 3.31, 14.758], [8.675, 1.399, 14.722], [8.607, -0.291, 21.482], [7.048, 1.183, 15.711], [5.109, 1.181, 22.865], [6.908, 8.847, 19.682], [8.608, 1.182, 22.866], [5.107, 6.431, 22.867], [6.856, 5.284, 23.291], [3.49, 0.866, 19.656], [9.062, 5.179, 14.427], [10.204, 6.377, 19.463], [-0.141, 0.034, 23.292], [1.609, 1.183, 22.865], [8.936, 3.387, 17.637], [-0.128, 8.958, 19.356], [1.39, 7.629, 19.196], [6.856, 3.847, 21.766], [-0.11, 1.177, 19.265], [-0.141, 3.847, 21.766], [3.779, 6.22, 18.726], [6.829, 3.484, 19.657], [0.765, 7.442, 12.236], [8.42, 7.422, 19.028], [1.611, 4.961, 21.475], [10.22, 4.904, 17.878], [3.354, 7.724, 23.237], [8.607, 2.435, 21.283], [1.099, 6.901, 15.762], [2.622, 0.137, 15.175], [5.408, 9.859, 15.437], [4.663, 2.243, 14.971], [3.306, 8.769, 19.684], [8.587, 7.946, 15.667], [3.275, 4.869, 17.583], [3.337, 3.53, 19.65], [7.619, 6.576, 14.969], [4.946, 9.11, 17.875], [4.381, 0.607, 14.756], [8.293, 9.406, 14.784], [6.778, 6.364, 19.045], [3.401, -0.246, 18.256], [10.342, 8.519, 16.512], [3.158, 5.566, 16.018], [7.684, 8.539, 17.234]]}, "run_times": ["melt and quench of 2 cells with the learned potential PET-MAD, 64 runs (160 atoms): 2,015 to 5,347 s each on 4 vCPUs (AMD EPYC, Intel Xeon).", "r²SCAN relaxation, 128 runs (160 atoms): 120 to 696 s each on 16 vCPUs (AMD EPYC, Intel Xeon).", "HSE06 single point, 4 runs (160 atoms): 704 to 788 s each on 16 vCPUs (AMD EPYC, Intel Xeon)."]}